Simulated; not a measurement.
{"formula": "InGa7O12", "space_group": "P-1", "property": "surface energy and band edges", "of": {"face": "(1 0 0)", "termination": "O, with Ga at 0.22 Å, O at 0.63 Å and Ga at 0.96 Å beneath it as cut"}, "method": {"name": "r²SCAN on a slab, with HSE06 for the band edges that are marked so", "program": "dft", "known_error": "In our tests on ten faces, ionisation energies were on average 0.4 eV off in HSE06 and 0.8 in r²SCAN, and up to 1.1 and 1.7 too low (MgO), and seven faces' affinities 0.3 and 0.4 eV off on average, and up to 0.9 and 1.2; the surface energy is untested."}, "notes": ["The cut parts groups that share a corner in the crystal, and leaves the bridging O on only one of them. Such a face may bond again in a way that wasn't found, and lie much lower.", "The band edges are the crystal's own, and leave out the face's states in the gap.", "The cut isn't flat, but goes round some atoms.", "The cut breaks 19.1 Ga–O (1.85 to 2.09 Å) bonds per nm², for the two new faces together.", "The slab is bare and stoichiometric. A learned potential (PET-OMat) chose its cut and starting positions, from which r²SCAN relaxed it, with its middle held. A reconstruction may have been missed.", "The remaining notes are on the crystal's structure and ground state.", "The gap in r²SCAN is typically 20 to 30% too narrow, by our tests."], "caution": "Some of these results are doubtful; see the notes after them.", "values": {"surface_energy_J_per_m2": 1.52, "ionisation_energy_eV": 8.35, "electron_affinity_eV": 5.55, "ionisation_energy_hse06_eV": 9.19, "electron_affinity_hse06_eV": 5.25, "gap_at_face_eV": 1.91, "filled_surface_states_above_valence_top_eV": 0.88, "tensile_surface_stress_averaged_over_directions_N_per_m": -1.5, "outer_atoms_move_out_from_slab_middle_A": {"O": 0.06}}, "structure": {"cell": {"a": 7.648, "b": 7.747, "c": 8.508, "alpha": 72.23, "beta": 75.52, "gamma": 67.08}, "sites": [["In", "2i", 0.0227, 0.2895, 0.2882], ["Ga", "2i", 0.0923, 0.0959, 0.7071], ["Ga", "2i", 0.1645, 0.6662, 0.0469], ["Ga", "2i", 0.2274, 0.4593, 0.4589], ["Ga", "2i", 0.2801, 0.0402, 0.0355], ["Ga", "2i", 0.3498, 0.8414, 0.4509], ["Ga", "2i", 0.4175, 0.4071, 0.7948], ["Ga", "2i", 0.4774, 0.2107, 0.2099], ["O", "2i", 0.0352, 0.3173, 0.536], ["O", "2i", 0.0561, 0.2724, 0.0384], ["O", "2i", 0.1259, 0.8711, 0.1334], ["O", "2i", 0.1369, 0.8988, 0.6093], ["O", "2i", 0.2163, 0.4606, 0.6877], ["O", "2i", 0.2259, 0.4456, 0.2201], ["O", "2i", 0.3023, 0.0197, 0.8104], ["O", "2i", 0.3021, 0.0537, 0.2687], ["O", "2i", 0.3708, 0.6182, 0.8786], ["O", "2i", 0.3724, 0.6361, 0.3702], ["O", "2i", 0.4452, 0.2248, 0.4411], ["O", "2i", 0.4649, 0.1912, 0.973]], "relaxed_in": "r²SCAN", "starting_structure": "an ordered model of a disordered alloy, made by putting other elements into a structure from the Materials Project or the Crystallography Open Database and relaxing it with the learned potential PET-OMat", "slab": {"atoms": 120, "thickness_A": 20.9, "surface_cell": {"a": 7.75, "b": 8.51, "gamma": 72.2}}}, "ground_state": {"method": "r²SCAN", "program": "dft", "energy_above_hull_meV_per_atom": 7, "magnetic_order": "none"}, "notes_on_the_results": {"notes": ["Relaxing forms new Ga–O bonds of 2.04 Å in place of severed ones.", "It moves Ga atoms by up to 1.1 Å, so the values are of a face that has rearranged, and may no longer end as it was cut."]}, "run_times": {"this_property": ["The learned potential PET-OMat, first guess at the structure, which DFT may not use (40 atoms): 14 s on 4 vCPUs (AMD EPYC).", "The learned potential PET-OMat, screening and relaxations of candidate slabs, 4 runs: from 1.7 min (at most 128 atoms, 1 face) to 9.0 min (at most 128 atoms, 12 faces) on 16 vCPUs (Intel Xeon), summing to 19 min.", "r²SCAN relaxation in a fixed cell, 6 runs (cell with vacuum): from 24 s (80 atoms, 4 k-points, 4 steps) to 2.4 min (200 atoms, 6 k-points, 5 steps) on 16 vCPUs (AMD EPYC), summing to 6.1 min.", "r²SCAN single point, 12 runs: from 9 s (40 atoms, 36 k-points) to 1.8 min (200 atoms, 6 k-points, cell with vacuum) on 16 vCPUs, summing to 6.7 min.", "r²SCAN single point with band energies, 4 runs: from 9 s (40 atoms, 3×3×3 k-mesh, bands at 1 k-point) to 3.3 min (200 atoms, 6 k-points, bands at 17 k-points, cell with vacuum) on 16 vCPUs (AMD EPYC), summing to 6.5 min.", "HSE06 single point (40 atoms, 3×3×3 k-mesh): 29 s on 32 vCPUs (AMD EPYC).", "HSE06 single point, 3 runs (cell with vacuum): from 20 min (80 atoms, 4 k-points) to 63 min (120 atoms, 2 k-points) on 32 vCPUs (AMD EPYC), summing to 1.7 h.", "Together these used 66 vCPU-hours.", "These runs were for 3 cuts of its faces together."]}}